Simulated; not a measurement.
{"formula": "Tl3La3ZrS8", "space_group": "R-3m", "property": "electric field gradients and quadrupole couplings", "method": {"name": "r²SCAN+rVV10", "program": "dft", "known_error": "In our tests on 74 crystals, 83 quadrupole couplings of various elements lay typically 10% from the measured ones, and within 25% four times in five, though small ones can be far off."}, "notes": ["The gradients are for atoms at rest. Vzz is the tensor's principal value of largest size. A coupling is the size of eQVzz/h, for the isotope's tabulated quadrupole moment Q (Stone, IAEA, INDC(NDS)-0833, 2021). A site's number counts its element's sites in the structure's order.", "Spin–orbit coupling is left out, which can move the gradients at and beside Tl. In our tests it moved some heavy elements' by next to nothing, and Bi's in Bi₂Se₃ by over half.", "We haven't compared a gradient at Tl with measurement, so the known error doesn't cover it.", "The remaining notes are on the crystal's structure and ground state.", "The gap in r²SCAN+rVV10 is typically 20 to 30% too narrow, by our tests."], "values": {"sites": {"Tl": {"Vzz_1e21_V_per_m2": -7.36, "asymmetry": 0.23}, "La": {"Vzz_1e21_V_per_m2": 8.4, "asymmetry": 0.14, "Vzz_axis": "at 82° to its shortest bond (to S)", "isotope": "139La", "quadrupole_coupling_size_MHz": 41.8, "highest_NQR_line_MHz": 8.95}, "Zr": {"Vzz_1e21_V_per_m2": 0.66, "asymmetry": 0.0, "isotope": "91Zr", "quadrupole_coupling_size_MHz": 2.82, "highest_NQR_line_MHz": 0.846}, "S1": {"Vzz_1e21_V_per_m2": 1.97, "asymmetry": 0.0, "isotope": "33S", "quadrupole_coupling_size_MHz": 3.3, "highest_NQR_line_MHz": 1.65}, "S2": {"Vzz_1e21_V_per_m2": -1.09, "asymmetry": 0.58, "isotope": "33S", "quadrupole_coupling_size_MHz": 1.82, "highest_NQR_line_MHz": 0.96}}}, "structure": {"cell": {"a": 8.273, "c": 22.229}, "sites": [["Tl", "9d", 0.5, 0, 0.5], ["La", "9e", 0.5, 0, 0], ["Zr", "3a", 0, 0, 0], ["S", "6c", 0, 0, 0.2633], ["S", "18h", 0.1513, 0.8487, 0.0653]], "relaxed_in": "r²SCAN+rVV10", "starting_structure": "a calculated one from the Alexandria database"}, "ground_state": {"method": "r²SCAN+rVV10", "program": "dft", "energy_above_hull_meV_per_atom": 63, "magnetic_order": "none"}, "notes_on_the_results": {"notes": ["Among the atoms of La, Vzz lies along 3 different directions."]}, "run_times": {"this_property": ["r²SCAN+rVV10 single point with electric field gradients (15 atoms, 108 k-points): 24 s on 4 vCPUs (Intel Xeon)."]}}